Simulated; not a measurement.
{"formula": "BaPdPtSb2", "space_group": "I4/mmm", "property": "band gap", "method": {"name": "HSE06, without phonons or spin–orbit coupling, but for the values that name the coupling", "program": "dft", "known_error": "In our tests HSE06 closed several narrow gaps, of up to 0.3 eV, and an optical one of 0.75 eV. A zero can also be false where the real crystal has a lower symmetry."}, "values": {"band_gap_eV": 0.0, "band_gap_with_spin_orbit_eV": 0.0}, "structure": {"cell": {"a": 4.718, "c": 21.84}, "sites": [["Ba", "4e", 0, 0, 0.1216], ["Pd", "4c", 0, 0.5, 0], ["Pt", "4e", 0, 0, 0.3081], ["Sb", "4d", 0, 0.5, 0.25], ["Sb", "4e", 0, 0, 0.4314]], "relaxed_in": "r²SCAN+rVV10", "starting_structure": "a calculated one, made by putting other elements into a structure from the Materials Project or the Crystallography Open Database and relaxing it with the learned potential PET-OMat"}, "ground_state": {"method": "r²SCAN+rVV10", "program": "dft", "energy_above_hull_meV_per_atom": 11, "band_gap_eV": 0.0, "band_gap_with_spin_orbit_eV": 0.0, "magnetic_order": "none"}, "notes_on_the_results": {"notes": ["When HSE06 is made self-consistent with spin–orbit coupling, there is still no gap."]}, "run_times": {"this_property": ["HSE06 single point with band energies (10 atoms, 64 k-points, bands at 6 k-points): 20 s on 16 vCPUs (AMD EPYC).", "r²SCAN+SOC single point with band energies (10 atoms, 100 k-points, with a search for the band edges over many further k-points): 38 s on 16 vCPUs (AMD EPYC).", "HSE06+SOC single point with band energies (10 atoms, 64 k-points, bands at 3 k-points): 1.8 min on 32 vCPUs (AMD EPYC).", "r²SCAN single point, 2 runs (10 atoms): 7 s (75 k-points) and 19 s (512 k-points) on 4 vCPUs (AMD EPYC).", "r²SCAN single point with band energies (10 atoms, 243 k-points, bands at 87 k-points): 8 s on 16 vCPUs (AMD EPYC).", "Together these used 75 vCPU-minutes."]}}